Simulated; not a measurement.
{"formula": "K3Ce2PaSe6", "space_group": "C2/m", "property": "electric field gradients and quadrupole couplings", "method": {"name": "r²SCAN+rVV10", "program": "dft", "known_error": "In our tests on 74 crystals, none a known magnet or with a U, 83 quadrupole couplings lay typically 10% from the measured ones, but small ones can be far off, and in four salts with nearly degenerate d orbitals Fe's Mössbauer splittings were mostly 1.6 to 3 times too large."}, "notes": ["The gradients are for atoms at rest. Vzz is the tensor's principal value of largest size. A coupling is the size of eQVzz/h, for the isotope's tabulated quadrupole moment Q (Stone, IAEA, INDC(NDS)-0833, 2021). A site's number counts its element's sites in the structure's order.", "Spin–orbit coupling is left out, which can move the gradients at and beside Ce and Pa. In our tests it moved some heavy elements' by next to nothing, and Bi's in Bi₂Se₃ by over half.", "The remaining notes are on the crystal's structure and ground state.", "Few compounds of Pa have been made, so a missing competing phase is likelier than usual.", "r²SCAN leaves the 4f electron of trivalent Ce at the Fermi level, which can make an insulator a metal. A partly filled 4f shell has several states in r²SCAN, and a calculation can end in one that is up to 0.1 eV per atom above the lowest.", "A partly filled 5f shell has several states in r²SCAN, and a calculation can end in one that is up to 0.1 eV per atom above the lowest, with another gap and another ranking of the magnetic orders.", "r²SCAN puts the filled 5f levels of protactinium too high and the empty ones too low, which can close a gap, and then makes its magnetic order unreliable.", "r²SCAN+rVV10 can give a metal moments that are too large, or that the real one lacks, and can choose the wrong order."], "caution": "Some of these results are doubtful; see the notes after them.", "structure": {"cell": {"a": 7.503, "b": 12.987, "c": 7.963, "beta": 108.32}, "sites": [["K", "2a", 0, 0, 0], ["K", "4g", 0, 0.3315, 0], ["Ce", "4h", 0, 0.1672, 0.5], ["Pa", "2d", 0, 0.5, 0.5], ["Se", "4i", 0.2461, 0, 0.7143], ["Se", "8j", 0.2344, 0.3378, 0.7152]], "relaxed_in": "r²SCAN+rVV10", "starting_structure": "a calculated one from the Alexandria database"}, "values": {"sites": {"K1": {"Vzz_1e21_V_per_m2": -1.18, "asymmetry": 0.28, "Vzz_axis": "at 42° to its shortest bond (to Se)", "isotope": "39K", "quadrupole_coupling_size_MHz": 1.72, "highest_NQR_line_MHz": 0.871}, "K2": {"Vzz_1e21_V_per_m2": -1.09, "asymmetry": 0.09, "Vzz_axis": "at 41° to its shortest bond (to Se)", "isotope": "39K", "quadrupole_coupling_size_MHz": 1.59, "highest_NQR_line_MHz": 0.797}, "Ce": {"Vzz_1e21_V_per_m2": null}, "Pa": {"Vzz_1e21_V_per_m2": null}, "Se1": {"Vzz_1e21_V_per_m2": 0.54, "asymmetry": 0.76}, "Se2": {"Vzz_1e21_V_per_m2": 0.59, "asymmetry": 0.63}}}, "ground_state": {"method": "r²SCAN+rVV10", "program": "dft", "energy_above_hull_meV_per_atom": 19, "magnetic_order": "ferromagnetic", "kind_of_order_is_decided_in_this_method": false}, "notes_on_the_results": {"notes": ["In 10²¹ V/m², Vzz comes out as +2.78 (asymmetry 0.42) at Ce and +7.95 (asymmetry 0.66) at Pa. That isn't given as a value, since the f shell may be partly filled, and this calculation can't be relied on for which of its orbitals are filled.", "At Se1 and Se2, a coarser mesh of k-points may change the gradient by up to a quarter, or by 0.04 × 10²¹ V/m² where it is small.", "The gradients are those of the magnetic state, whose order, uneven filling of the orbitals or slight distortion can give a site a gradient or an asymmetry that the structure's symmetry forbids. Where it makes a site's atoms differ, the largest is given. Vzz runs from +0.30 to +0.59 at Se2. An NQR line leaves out the hyperfine field of that order, which would split it.", "The remaining notes are on the crystal's structure and ground state.", "The ground state's moments on protactinium are the spins alone, without the orbital moments that spin–orbit coupling brings. The real moments on protactinium, and their order, may be quite different, or they may vanish.", "The magnetic order is undecided, since an order that lay near or below parallel spins in rougher runs has no final run on this structure.", "A distortion to a lower symmetry shifts atoms by up to 0.02 Å, which is averaged out in the structure that is given.", "Spin–orbit coupling takes the ground state's density of states at the Fermi level from 0.52 to 0.63 per eV per atom."]}, "run_times": {"this_property": ["r²SCAN+rVV10 single point with electric field gradients (24 atoms, 294 k-points, spin-polarised): 21 min on 32 vCPUs (Intel Xeon).", "r²SCAN+rVV10 single point with electric field gradients (24 atoms, 140 k-points, spin-polarised): 35 min on 16 vCPUs (Intel Xeon).", "Together these used 21 vCPU-hours."]}}